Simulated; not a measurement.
{"formula": "K2PO3F", "space_group": "Pnma", "property": "Bader charges", "method": {"name": "r²SCAN, with Bader's analysis of the density", "program": "our DFT code", "known_error": "In our tests on over 100 crystals, our DFT code's and VASP's mean charges of an element differed by 0.01 e in the median, and by about 0.3 e at most, in perchlorates, where our DFT code's match a calculation with all the electrons."}, "notes": ["A Bader charge is not an oxidation state: in a salt it's usually smaller, and in an alloy it also counts how the atoms share the space.", "Our own script averages the atoms' charges, and gives any maximum of the density on a bond between two like atoms of a non-metal or metalloid to those atoms.", "The remaining notes are on the crystal's structure and ground state.", "The gap in r²SCAN is typically 20 to 30% too narrow, by our tests."], "structure": {"cell": {"a": 7.554, "b": 5.935, "c": 10.075}, "sites": [["K", "4c", 0.0121, 0.25, 0.2196], ["K", "4c", 0.1724, 0.25, 0.5734], ["P", "4c", 0.2366, 0.25, 0.9118], ["O", "4c", 0.3205, 0.25, 0.048], ["O", "8d", 0.2381, 0.5356, 0.334], ["F", "4c", 0.0232, 0.25, 0.9443]], "relaxed_in": "r²SCAN", "starting_structure": "a calculated one from the Materials Project"}, "values": {"mean_charges_e": {"K": 0.89, "P": 3.84, "O": -1.58, "F": -0.86}, "mean_basin_volumes_Å3": {"K": 19.5, "P": 3.0, "O": 18.4, "F": 15.8}}, "ground_state": {"method": "r²SCAN", "program": "our DFT code", "energy_above_hull_meV_per_atom": 0, "magnetic_order": "none"}, "run_times": {"this_property": ["Our DFT code, r²SCAN single point with Bader charges (28 atoms, 90 k-points): 23 s on 16 vCPUs (Intel Xeon)."]}}